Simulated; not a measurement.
{"formula": "Y2FeCo3", "space_group": "P6_3/mmc", "property": "magnetocrystalline anisotropy and orbital moments", "method": {"name": "r²SCAN with spin–orbit coupling, in the projected form, by second variation, summed by tetrahedra, without the spins' canting", "program": "dft", "known_error": "On 20 ferromagnetic metals in our tests, given their measured structures and orders, it had the measured easy direction for 16 and the anisotropy constant within a factor of two for 10, but another order can reverse its sign. r²SCAN has no unique form for spins that can tilt. On 60 random magnets with small cells, in the DFT code but with smearing, older PAW data and coarser k-meshes, the spin–orbit part in its multicollinear form, which we trust less, differed from the projected form's by a median of 21%, and had the other sign for 6."}, "notes": ["The anisotropy is for 0 K, and includes the dipolar energy. We haven't tested the orbital moments against measurements.", "The remaining notes are on the crystal's structure and ground state.", "r²SCAN puts the magnetic metals Cr, Fe and Co too low in energy beside many of their compounds, so one that has been made can seem unstable, most of all where that element is among its competing phases.", "r²SCAN can give a metal moments that are too large, or that the real one lacks, and can choose the wrong order."], "caution": "Some of these results are doubtful; see the notes after them.", "values": {"anisotropy_constant_MJ_per_m3": -0.1, "anisotropy_energy_meV_per_magnetic_atom": -0.016, "easy_plane_at_right_angles_to": "c", "direction_is_clear_of_the_k_point_error": false, "spin_magnetisation_T": 0.7, "orbital_moments_μB": {"spins along c": {"Y": -0.014, "Fe": 0.048, "Co": 0.105}, "spins along a": {"Y": -0.013, "Fe": 0.06, "Co": 0.102}}}, "structure": {"cell": {"a": 5.193, "c": 8.19}, "sites": [["Y", "4f", "1/3", "2/3", 0.0603], ["Fe", "2a", 0, 0, 0], ["Co", "6h", 0.8341, 0.6682, 0.25]], "relaxed_in": "r²SCAN", "starting_structure": "a calculated one from the Alexandria database"}, "ground_state": {"method": "r²SCAN", "program": "dft", "energy_above_hull_meV_per_atom": 83, "magnetic_order": "ferromagnetic"}, "notes_on_the_results": {"notes": ["Spin–orbit coupling is added to the collinear state by second variation. In r²SCAN the spin moments within atomic spheres are Y −0.34, Fe 2.82, Co 1.67 μB. The magnetic atoms are taken to be those of Fe and Co.", "The spins come out lying in the plane at right angles to c. Along c they cost 0.0156 meV per magnetic atom more, so K = −0.104 MJ/m³, to within about 0.206 from the k-points and how they are summed. K is too near its error, so which direction is easier isn't settled.", "In meV per magnetic atom, the energy along a less that along c is made of −0.093 from spin–orbit coupling in second variation with smearing, +0.061 from removing the smearing and +0.016 from the dipolar fields between the atoms (without a sample's shape). Half the change in each element's spin–orbit energy is Y −0.043, Fe −0.078, Co +0.032. That splits what two elements cause together equally between them, and would add up to the first part if second order were exact. The shares leave out what removing the smearing adds, so they are at best a rough guide to which element causes the anisotropy.", "Orbital moments are means over a site's atoms, projected on orthogonalised (Löwdin) atomic orbitals, in second variation, and positive where parallel to the atom's spin.", "The anisotropy field 2|K|/M would be 0.373 T, but no field, magnetic hardness or energy product is given as a value, since K's sign isn't settled.", "The dipolar part is summed over the spin density of the run without spin–orbit coupling. It leaves out each atom's field on itself, taking an atom to be all the points that lie nearest to it. With touching spheres as the atoms, it would be +0.0158 meV per magnetic atom, in place of +0.0157.", "In its projected form, r²SCAN sees the spin density only along the direction that is being tested, so a tilt of the spins away from that direction has no exchange field. Symmetry lets the spins cant when they lie along some of these directions. The projected form leaves out the energy of that canting, which can exceed the whole anisotropy, and reverse its sign.", "The finest k-mesh has 6,615 points. The directions' energies are summed on it by tetrahedra, which have no smearing but converge more slowly with the k-mesh. The density, the spin and orbital moments and the elements' shares have a Gaussian smearing of 0.1 eV. The PAW data and the cutoff, of 561 eV, are the defaults of the DFT code.", "The remaining notes are on the crystal's structure and ground state.", "Another structure of this formula, one built by analogy with a form of Tb₂FeCo₃, in space group R-3m, lies 21 meV per atom below the crystal."]}, "run_times": {"this_property": ["r²SCAN single point (12 atoms, 245 k-points, spin-polarised): 30 s on 4 vCPUs (Intel Xeon).", "NumPy and SciPy, dipolar sum over the spin density: 10 s on 4 vCPUs (Intel Xeon).", "r²SCAN single point with force-theorem magnetic anisotropy, continued from the converged state, 2 runs (12 atoms, 245 k-points, spin-polarised): 4.3 min (1,960-point k-mesh for the non-self-consistent bands) and 7.4 min (6,615-point k-mesh for the non-self-consistent bands) on 4 vCPUs (Intel Xeon).", "Together these used 49 vCPU-minutes."]}}